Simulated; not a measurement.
{"formula": "NaHS4", "space_group": "P-1", "property": "effective masses", "method": {"name": "r²SCAN+rVV10 without spin–orbit coupling or phonons, as the bare bands' conductivity masses, averaged over each edge's carriers at 300 K", "program": "The DFT code and BoltzTraP2 26.3.1"}, "notes": ["A carrier's mass is the harmonic mean over directions.", "The distance to the next band is the least at one k-point, among the states within 0.1 eV of the edge.", "Coordinates of k are in the reciprocal axes of the conventional cell.", "The remaining notes are on the crystal's structure and ground state.", "The gap in r²SCAN+rVV10 is typically 20 to 30% too narrow, by our tests."], "caution": "Some of these results are doubtful; see the notes after them.", "values": {"electron_mass_mₑ": 4.0, "electron_masses_by_direction_mₑ": {"at 20° from [1−10]": 1.9, "at 18° from [110]": 5.1, "at 2° from the normal to the ab plane": 43}, "electron_density_of_states_mass_mₑ": 5.3, "effective_density_of_conduction_states_at_300_K_per_cm3": 3e+20, "conduction_bottom_at": "zone-boundary point k = (0, 0, 0.5)", "distance_to_the_next_conduction_band_eV": 0.9, "hole_mass_mₑ": 1.7, "hole_masses_by_direction_mₑ": {"at 13° from the normal to the ac plane": 0.83, "at 14° from [101]": 2.7, "at 17° from [10−1]": 5.4}, "hole_density_of_states_mass_mₑ": 2.0, "effective_density_of_valence_states_at_300_K_per_cm3": 6.8e+19, "valence_top_at": "Γ", "distance_to_the_next_valence_band_eV": 0.49}, "structure": {"cell": {"a": 5.498, "b": 5.707, "c": 8.896, "alpha": 85.3, "beta": 78.61, "gamma": 81.26}, "sites": [["Na", "2i", 0.1919, 0.4759, 0.1473], ["H", "2i", 0.2446, 0.2806, 0.5309], ["S", "2i", 0.0367, 0.3224, 0.468], ["S", "2i", 0.3345, 0.4574, 0.8108], ["S", "2i", 0.2231, 0.9747, 0.1223], ["S", "2i", 0.4456, 0.0999, 0.8185]], "relaxed_in": "r²SCAN+rVV10", "starting_structure": "a calculated one from the Alexandria database"}, "ground_state": {"method": "r²SCAN+rVV10", "program": "dft", "energy_above_hull_meV_per_atom": 67, "magnetic_order": "none"}, "notes_on_the_results": {"notes": ["The conduction band comes within 0.02 eV of its bottom at Γ too.", "The remaining notes are on the crystal's structure and ground state.", "The crystal's relaxation moved far from the starting structure."], "on_the_method": {"known_error": "We have no test on bands as narrow as its electrons', whose masses depend strongly on the functional, and whose real carriers often hop as small polarons, while in our tests the holes' masses of nine semiconductors were 13% off HSE06's."}}, "run_times": {"this_property": ["r²SCAN+rVV10 single point with band energies, 5 runs (12 atoms, 32 k-points): from 7 s (bands at 109 k-points) to 24 s (bands at 320 k-points) on 16 vCPUs (Intel Xeon), summing to 73 s.", "r²SCAN+rVV10 single point with band energies (12 atoms, 32 k-points, bands at 1 k-point): 7 s on 4 vCPUs (Intel Xeon).", "BoltzTraP2, band interpolation and Boltzmann transport (12 atoms, 3 bands, 633 irreducible k-points): 6 s on 4 vCPUs (AMD EPYC).", "Together these used 20 vCPU-minutes."]}}